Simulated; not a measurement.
{"formula": "La6CoAg2", "space_group": "P2_1/c", "property": "orbital make-up of the electronic states", "method": {"name": "r²SCAN, with Löwdin's projections of the states", "program": "our DFT code", "known_error": "In our tests on 61 crystals, our DFT code and VASP agreed within 0.05 eV on a centre and 1 point on a share nine times in ten, but another choice of orbitals often changes a share by 10 to 60% of itself, and typically moves a centre by 0.1 eV, or by 0.3 for an early metal's d and 0.7 for a metal's p."}, "notes": ["Our DFT code projects the states on free atoms' orbitals, made orthogonal by Löwdin's method, and our own script averages over energy, so counts and shares are approximate.", "A shell's centre is the mean energy of the middle 80% of its filled states, over all its element's atoms, and its marks are the means around their 10% and 90% points. Its count includes its share of the bonds, so a formally empty shell has one too.", "Energies are from the Fermi level, and states are counted down to −12 eV, or −17 for La 5d. A shell may have gaps between its marks, so its centre is a mean and needn't be a level. Weight in a distant band can pull a mark far out, and the centre too.", "Densities of states are of both spins, and are converged to about 5%, except beside narrow peaks and in dips. Those at the Fermi level are averaged over about 0.1 eV, so beside a steep edge they take in its tail.", "The rest of the states lies in shells that aren't named, such as most elements' outer s, or in no orbital, as between the atoms. Most metals' empty p shells aren't projected on, so their neighbours' counts and shares take in part of that weight.", "The d shell of La is wide enough to take in part of the neighbours' states, so its weight in the filled states and at the Fermi level can be too high.", "The f shell of La is empty in the free atom, so its count is mixed in from other states, and its weight in the filled states and at the Fermi level depends much on the projection.", "The remaining notes are on the crystal's structure and ground state.", "r²SCAN puts the magnetic metals Cr, Fe and Co too low in energy beside many of their compounds, so one that has been made can seem unstable, most of all where that element is among its competing phases."], "structure": {"cell": {"a": 7.173, "b": 7.49, "c": 12.522, "beta": 122.26}, "sites": [["La", "4e", 0.1371, 0.02, 0.2535], ["La", "4e", 0.247, 0.7034, 0.0574], ["La", "4e", 0.3434, 0.2006, 0.0509], ["Co", "2a", 0, 0, 0], ["Ag", "4e", 0.3023, 0.0771, 0.7638]], "relaxed_in": "r²SCAN", "starting_structure": "a calculated one from the Alexandria database"}, "values": {"filled_shells": {"La 5d": {"electrons_per_atom": 2.2, "centre_eV": -1.32, "lower_mark_eV": -3.2, "upper_mark_eV": -0.2}, "La 4f": {"electrons_per_atom": 0.1, "centre_eV": -1.25, "lower_mark_eV": -3.5, "upper_mark_eV": -0.1}, "Co 3d": {"electrons_per_atom": 7.9, "centre_eV": -2.1, "lower_mark_eV": -2.3, "upper_mark_eV": -1.5}, "Ag 4d": {"electrons_per_atom": 9.7, "centre_eV": -5.17, "lower_mark_eV": -5.2, "upper_mark_eV": -5.1}}, "states_at_the_fermi_level_per_eV_per_atom": 0.94, "mean_states_per_eV_per_atom_in_ranges_from_the_fermi_level": {"−1.5 to 0 eV": 0.89, "−0.3 to 0 eV": 1.15, "0 to 0.3 eV": 1.07, "0 to 1.5 eV": 1.52}, "shares_at_the_fermi_level_percent": {"La 5d": 73, "La 4f": 7, "Co 3d": 4, "Ag 4d": 1, "the rest": 15}, "states_at_the_fermi_level_per_eV_per_atom_of_its_element": {"La 5d": 1.03, "La 4f": 0.097, "Co 3d": 0.31, "Ag 4d": 0.045}}, "ground_state": {"method": "r²SCAN", "program": "our DFT code", "energy_above_hull_meV_per_atom": 42, "magnetic_order": "none"}, "notes_on_the_results": {"notes": ["Within 1.5 eV of the Fermi level the density of states, per eV and atom and averaged over about 0.1 eV, is highest (2.00) at +1.40 eV. Within 1.5 eV of the Fermi level it is lowest (0.65) at −1.15 eV."]}, "run_times": {"this_property": ["Our DFT code, r²SCAN single point with density of states (18 atoms, 100 k-points, 567-point k-mesh for the density of states): 6.4 min on 16 vCPUs (Intel Xeon)."]}}